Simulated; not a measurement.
{"material": "amorphous SiO₂/largely crystalline HfO₂ with an oxide layer of 75% Ac and 25% Sr", "family": "dipole layers between amorphous silica and largely crystalline hafnia", "design": {"dopant": "Ac", "codopant": "Sr", "share": 25}, "added_cations_1e14_per_cm2": {"Ac": 5.44, "Sr": 1.81}, "method": "Learned potentials made this structure. NEP89 quenched the two films, and PET-MAD relaxed them, and then, with every mass set to 25 u, melted the middle of the stack at 5000 K, held it at 3200 K for 4.5 ps, cooled it to 1400 K in 9 ps and then to 100 K, and relaxed it. r²SCAN at 500 eV (PAW, Γ point, dipole correction) then relaxed it for up to 12 steps, towards 0.12 eV/Å. Atoms tagged 0 stayed where the potentials put them, and those tagged 2 moved as one body. The undoped stacks' and crystalline oxides' values were calculated beforehand in the DFT code, with the same PAW files. A threshold shift is the vacuum step of a blank, which is the same stack with a layer of HfO₂, less this stack's.", "check_against_measurements": "This method missed its check: for six elements, differences between mean shifts were 0.32 V off, where 0.25 was allowed and predicting no change gives 0.44. That supports a large change's direction, and not its size. The other quantities are unchecked. No measured shift was compared for Ac. Measured with Sr alone, in other stacks: the most negative of five caps of unknown dose (Kirsch et al., Applied Physics Letters, 2008), whose shifts were 0.25 to 0.6 V in size (Sivasubramani et al., VLSI Symposium 2007).", "limits": "There is no silicon channel, gate metal or fixed charge, and the layer was put at the interface by hand. The potentials have no explicit long-range electrostatics. PET-MAD's energies favour large dipoles more than r²SCAN's do, so it probably exaggerates differences between layers. The slab's free faces can set its gap. The melt's height is fixed by an assumed volume for each oxide, which the added thickness mostly repeats.", "note": "This is one small glass. Its step scatters from glass to glass by 0.6 to 1.2 V, depending on the layer, so only the mean of many is a prediction. A state's shares are as the DFT code divides it among the atoms, and another division would give other shares.", "zero_of_the_shifts": "The blank only adds HfO₂ to HfO₂, which should shift nothing, yet its vacuum step lies 0.26 ± 0.05 V from that of the stack with no layer, for an unknown cause. So the zero of these shifts is unsure by about that much, and those from the blank were mostly more negative than the measured ones.", "threshold_shift_of_all_cells_V": {"mean": -0.721, "standard_error": 0.079, "cells": 128, "mean_from_the_stack_with_no_layer": -0.456}, "r2SCAN": {"vacuum_step_hafnia_less_silica_eV": -0.096, "slab_gap_eV": 3.763, "highest_filled_state_shares": {"O": 0.94, "Si": 0.0, "Hf": 0.04, "Ac": 0.01, "Sr": 0.0}, "lowest_empty_state_shares": {"O": 0.66, "Si": 0.15, "Hf": 0.09, "Ac": 0.09, "Sr": 0.02}, "threshold_shift_V": -1.327, "largest_force_left_eV_per_angstrom": 0.119, "dopants": {"Ac": {"effective_coordination_number": 5.48, "oxygen_bond_angstrom": 2.505, "share_of_its_oxygens_on_Si": 0.28, "share_of_its_oxygens_on_Hf": 0.76}, "Sr": {"effective_coordination_number": 4.51, "oxygen_bond_angstrom": 2.475, "share_of_its_oxygens_on_Si": 0.86, "share_of_its_oxygens_on_Hf": 0.29}}, "Si_O_Si_bridges": 41, "oxygens_on_one_Si": 14, "O_O_bonds": 0}, "structure_from_the_learned_potentials": {"cell_angstrom": [10.5, 10.5, 30.0], "elements": "O O Si O O O O O O Si Si O Si Si Si O O O Si O O O Si O O O Si Si O O Si O O O Si O Si O O Si O O O O O Si O Si O Si Si O O Si Si Si O O O O O Si O O O O Si Si O O O O Hf Hf O Hf O O Hf O Hf O O Hf Hf O Hf O Hf O O O O O O Hf O O O O O Hf O Hf O O Hf Hf O O Hf O O O O O O O O O Hf O O O O Hf O O Hf Hf Hf O O Hf O Hf Hf O O O O O Hf O Ac Ac O Ac Sr O O Ac O Ac O O O O Sr O O O Ac", "tags": "1000010001111101010001000001111010010001110111011001110010010001001010101112121211112221212222111111221111212121222121221211221211112222222211221111111111111111111", "positions_angstrom": [[5.112, 4.346, 10.3], [2.27, 1.735, 8.52], [4.449, 5.534, 6.322], [8.019, 7.15, 5.33], [8.524, 3.012, 6.554], [10.479, 5.106, 10.666], [5.318, 6.712, 5.581], [0.569, 9.319, 8.77], [6.514, 10.289, 7.82], [3.14, 0.823, 9.584], [2.75, 1.653, 12.356], [5.942, 8.368, 9.837], [3.679, 0.354, 16.356], [0.597, 5.709, 15.79], [6.81, 8.898, 8.637], [4.683, 4.342, 17.681], [5.598, 1.404, 5.957], [8.351, 9.106, 9.309], [6.651, 0.181, 6.222], [6.735, 7.722, 7.527], [9.37, 0.597, 7.973], [4.138, 0.892, 12.761], [8.494, 4.187, 7.667], [1.124, 5.967, 8.445], [9.398, 8.479, 7.021], [2.342, 7.92, 7.299], [1.857, 1.486, 6.932], [9.777, 3.622, 10.33], [4.646, 1.109, 10.155], [2.592, 7.85, 13.452], [7.79, 2.701, 12.431], [7.057, 4.287, 8.367], [3.746, 5.751, 12.152], [2.818, 5.676, 6.228], [5.484, 4.293, 8.712], [1.804, 7.031, 10.921], [4.62, 2.615, 6.455], [8.17, 0.663, 5.785], [8.886, 5.684, 7.251], [5.743, 8.48, 11.429], [1.405, 4.294, 16.083], [6.561, 7.538, 12.434], [1.88, 10.378, 6.7], [4.143, 8.277, 11.547], [1.48, 1.462, 13.274], [1.343, 5.725, 10.024], [4.791, 5.529, 7.917], [3.011, 7.226, 12.039], [6.122, 10.031, 11.828], [1.972, 9.331, 7.933], [1.638, 6.504, 6.979], [8.377, 3.715, 11.217], [3.614, 1.976, 16.426], [3.723, 4.454, 11.16], [9.27, 1.555, 6.65], [6.573, 7.714, 5.908], [2.548, 4.656, 10.074], [0.367, 1.914, 6.373], [4.869, 4.063, 5.722], [6.335, 2.164, 11.908], [4.868, 2.918, 8.056], [9.285, 6.987, 6.368], [3.149, 9.836, 8.925], [3.293, 3.16, 12.027], [9.59, 3.572, 8.695], [6.321, 9.27, 5.435], [5.334, 0.945, 11.652], [9.541, 9.507, 8.277], [2.278, 0.834, 10.968], [3.066, 2.214, 6.135], [0.093, 2.374, 10.81], [0.346, 6.641, 5.977], [4.389, 4.52, 19.825], [8.273, 10.238, 19.951], [6.95, 0.936, 21.013], [3.02, 0.727, 23.133], [6.71, 8.69, 20.471], [8.27, 9.819, 22.654], [5.048, 7.689, 20.793], [6.518, 7.414, 24.668], [0.185, 0.338, 17.191], [2.228, 10.168, 15.8], [9.631, 8.694, 20.782], [8.667, 7.631, 16.88], [10.019, 5.974, 23.144], [3.016, 4.6, 24.618], [8.273, 3.31, 24.241], [3.402, 8.673, 20.328], [4.771, 8.562, 24.238], [7.614, 6.237, 18.471], [1.271, 7.091, 22.852], [4.768, 1.845, 22.848], [4.77, 7.093, 22.85], [3.018, 9.851, 24.601], [2.279, 5.144, 18.622], [8.256, 7.166, 20.237], [1.324, 1.951, 17.904], [5.97, 3.415, 20.016], [8.535, 8.55, 18.612], [9.992, 0.903, 20.952], [10.018, 7.413, 24.667], [3.02, 5.974, 23.144], [2.618, 0.711, 21.006], [1.194, 1.672, 19.963], [4.677, 7.22, 16.559], [6.561, 6.151, 21.067], [6.519, 5.977, 23.141], [5.913, 5.933, 17.374], [10.024, 2.16, 24.661], [8.742, 1.432, 12.717], [8.27, 8.564, 24.239], [3.131, 5.73, 21.059], [8.275, 4.569, 22.661], [1.274, 1.844, 22.842], [1.265, 9.816, 22.654], [10.371, 8.927, 16.395], [6.522, 9.856, 24.61], [0.323, 3.486, 20.117], [4.775, 9.817, 22.655], [10.024, 4.603, 24.619], [1.13, 9.036, 20.678], [3.02, 2.157, 24.668], [7.587, 9.083, 15.807], [6.747, 0.276, 18.524], [4.765, 4.567, 22.662], [4.769, 3.31, 24.243], [9.729, 5.845, 20.919], [6.52, 4.603, 24.612], [2.651, 3.445, 17.438], [1.224, 8.684, 14.744], [1.207, 5.326, 20.344], [1.171, 7.276, 19.765], [8.268, 7.093, 22.85], [10.022, 0.725, 23.134], [6.52, 2.163, 24.664], [1.27, 8.56, 24.239], [6.52, 0.728, 23.136], [3.022, 7.411, 24.67], [10.019, 9.854, 24.609], [8.271, 1.844, 22.848], [1.114, 10.11, 19.038], [3.175, 2.898, 19.521], [1.272, 3.309, 24.24], [1.27, 4.565, 22.659], [4.807, 0.823, 19.79], [5.63, 8.284, 14.707], [7.163, 6.47, 15.818], [10.33, 0.165, 11.646], [10.368, 2.963, 14.334], [4.993, 10.451, 15.483], [10.038, 6.147, 16.94], [2.766, 7.78, 17.967], [7.798, 3.621, 13.74], [8.253, 3.211, 20.608], [1.675, 6.954, 15.773], [10.47, 9.072, 13.365], [10.331, 5.52, 14.384], [9.662, 1.272, 15.827], [8.346, 5.855, 13.128], [3.831, 10.177, 17.82], [4.842, 6.543, 19.119], [9.225, 0.83, 18.453], [7.327, 0.829, 16.398]]}, "structure_after_r2SCAN": {"cell_angstrom": [10.5, 10.5, 30.0], "elements": "O O Si O O O O O O Si Si O Si Si Si O O O Si O O O Si O O O Si Si O O Si O O O Si O Si O O Si O O O O O Si O Si O Si Si O O Si Si Si O O O O O Si O O O O Si Si O O O O Hf Hf O Hf O O Hf O Hf O O Hf Hf O Hf O Hf O O O O O O Hf O O O O O Hf O Hf O O Hf Hf O O Hf O O O O O O O O O Hf O O O O Hf O O Hf Hf Hf O O Hf O Hf Hf O O O O O Hf O Ac Ac O Ac Sr O O Ac O Ac O O O O Sr O O O Ac", "tags": "1000010001111101010001000001111010010001110111011001110010010001001010101112121211112221212222111111221111212121222121221211221211112222222211221111111111111111111", "positions_angstrom": [[5.085, 4.364, 10.287], [2.27, 1.735, 8.52], [4.449, 5.534, 6.322], [8.019, 7.15, 5.33], [8.524, 3.012, 6.554], [10.444, 5.13, 10.63], [5.318, 6.712, 5.581], [0.569, 9.319, 8.77], [6.514, 10.289, 7.82], [3.115, 0.818, 9.592], [2.719, 1.659, 12.358], [5.887, 8.386, 9.798], [3.41, 0.169, 16.363], [0.326, 5.536, 15.697], [6.81, 8.898, 8.637], [4.319, 4.236, 17.628], [5.598, 1.404, 5.957], [8.349, 9.093, 9.297], [6.651, 0.181, 6.222], [6.735, 7.722, 7.527], [9.37, 0.597, 7.973], [4.119, 0.91, 12.732], [8.494, 4.187, 7.667], [1.124, 5.967, 8.445], [9.398, 8.479, 7.021], [2.342, 7.92, 7.299], [1.857, 1.486, 6.932], [9.764, 3.636, 10.342], [4.618, 1.116, 10.114], [2.506, 7.806, 13.456], [7.719, 2.697, 12.353], [7.057, 4.287, 8.367], [3.704, 5.756, 12.141], [2.818, 5.676, 6.228], [5.484, 4.293, 8.712], [1.779, 7.039, 10.894], [4.62, 2.615, 6.455], [8.17, 0.663, 5.785], [8.886, 5.684, 7.251], [5.682, 8.483, 11.395], [1.102, 4.116, 16.033], [6.49, 7.51, 12.353], [1.88, 10.378, 6.7], [4.078, 8.294, 11.552], [1.46, 1.45, 13.282], [1.324, 5.721, 10.026], [4.791, 5.529, 7.917], [2.955, 7.226, 12.042], [6.072, 10.032, 11.769], [1.972, 9.331, 7.933], [1.638, 6.504, 6.979], [8.334, 3.728, 11.169], [3.366, 1.79, 16.499], [3.694, 4.456, 11.156], [9.27, 1.555, 6.65], [6.573, 7.714, 5.908], [2.521, 4.648, 10.069], [0.367, 1.914, 6.373], [4.869, 4.063, 5.722], [6.278, 2.183, 11.792], [4.868, 2.918, 8.056], [9.285, 6.987, 6.368], [3.149, 9.836, 8.925], [3.271, 3.163, 12.017], [9.59, 3.572, 8.695], [6.321, 9.27, 5.435], [5.296, 0.945, 11.609], [9.541, 9.507, 8.277], [2.26, 0.829, 10.966], [3.066, 2.214, 6.135], [0.102, 2.415, 10.844], [0.346, 6.641, 5.977], [3.972, 4.434, 19.776], [7.864, 10.159, 19.875], [6.544, 0.844, 20.971], [2.584, 0.648, 23.082], [6.294, 8.611, 20.392], [7.833, 9.739, 22.604], [4.64, 7.606, 20.743], [6.082, 7.334, 24.617], [-0.128, 0.172, 17.132], [1.971, 10.011, 15.761], [9.217, 8.608, 20.768], [8.346, 7.484, 16.866], [9.583, 5.895, 23.094], [2.579, 4.521, 24.567], [7.837, 3.23, 24.19], [2.935, 8.51, 20.351], [4.335, 8.482, 24.188], [7.263, 6.118, 18.445], [0.835, 7.011, 22.801], [4.332, 1.766, 22.797], [4.334, 7.013, 22.799], [2.581, 9.771, 24.55], [1.924, 5.014, 18.576], [7.85, 7.09, 20.204], [0.967, 1.808, 17.835], [5.543, 3.318, 19.953], [8.182, 8.431, 18.58], [9.55, 0.856, 20.888], [9.582, 7.333, 24.616], [2.584, 5.894, 23.094], [2.192, 0.622, 20.975], [0.788, 1.559, 19.898], [4.337, 7.1, 16.503], [6.13, 6.078, 21.031], [6.083, 5.898, 23.091], [5.544, 5.828, 17.348], [9.587, 2.081, 24.61], [8.657, 1.419, 12.6], [7.834, 8.485, 24.188], [2.696, 5.618, 21.016], [7.838, 4.49, 22.611], [0.838, 1.765, 22.792], [0.829, 9.737, 22.603], [10.143, 8.72, 16.376], [6.086, 9.777, 24.56], [-0.073, 3.387, 20.001], [4.339, 9.738, 22.604], [9.588, 4.523, 24.568], [0.726, 8.9, 20.645], [2.584, 2.078, 24.617], [7.361, 8.933, 15.792], [6.4, 0.232, 18.47], [4.329, 4.487, 22.611], [4.333, 3.23, 24.192], [9.308, 5.74, 20.882], [6.084, 4.524, 24.562], [2.326, 3.281, 17.409], [1.003, 8.515, 14.741], [0.792, 5.223, 20.267], [0.71, 7.153, 19.686], [7.832, 7.014, 22.799], [9.585, 0.646, 23.084], [6.083, 2.084, 24.613], [0.834, 8.481, 24.188], [6.083, 0.648, 23.085], [2.586, 7.331, 24.62], [9.583, 9.775, 24.559], [7.835, 1.765, 22.797], [0.71, 9.984, 19.019], [2.776, 2.786, 19.48], [0.836, 3.23, 24.19], [0.834, 4.486, 22.608], [4.427, 0.756, 19.76], [5.383, 8.115, 14.67], [6.837, 6.319, 15.795], [10.342, 0.137, 11.691], [10.183, 2.818, 14.296], [4.71, 10.281, 15.466], [9.691, 5.953, 16.779], [2.376, 7.648, 17.93], [7.661, 3.563, 13.688], [7.874, 3.154, 20.547], [1.416, 6.756, 15.691], [10.316, 8.92, 13.315], [10.176, 5.343, 14.235], [9.418, 1.079, 15.708], [8.136, 5.829, 13.194], [3.503, 9.959, 17.815], [4.457, 6.451, 19.073], [8.876, 0.678, 18.327], [7.044, 0.72, 16.329]]}, "run_times": ["melt and quench of 2 cells with the learned potential PET-MAD, 64 runs (163 atoms): 2,123 to 6,211 s each on 4 vCPUs (AMD EPYC, Intel Xeon).", "r²SCAN relaxation, 128 runs (163 atoms): 343 to 2,501 s each on 16 vCPUs (AMD EPYC, Intel Xeon).", "HSE06 single point, 4 runs (163 atoms): 776 to 2,224 s each on 16 vCPUs (AMD EPYC, Intel Xeon)."]}